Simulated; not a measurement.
{"formula": "Ba4MnRuO8", "space_group": "Cmmm", "property": "magnetocrystalline anisotropy and orbital moments", "method": {"name": "r²SCAN with spin–orbit coupling, in the projected form, by second variation", "program": "dft", "known_error": "Our tests hardly cover such a crystal, and so don't give its error. r²SCAN has no unique form for spins that can tilt. On 60 random magnets with small cells, in the DFT code but with older PAW data and coarser k-meshes, the spin–orbit part in its multicollinear form, which we trust less, differed from the projected form's by a median of 21%, and had the other sign for 6. In the projected form, second variation came within 10% of self-consistent runs for 56 of the 58 of those that had both."}, "notes": ["These values belong to the calculated collinear order, which may well not be the real one, and another order would have others.", "In the calculated order, spins are opposed in all of the Mn–Ru pairs at 4.07 Å and in none of the Mn–Mn pairs at 5.75 Å. The real crystal's pattern can be another.", "With 4d and 5d ions we have set three insulators against measurements, whose sizes are uncertain by a factor of two or three. For SrRu₂O₆ and NaOsO₃ r²SCAN gave the measured easy axis, but a smaller size, by up to about five times, or fifteen with canting left out. For (NH₄)₂ReF₆, with rubidium standing in for its ammonium, it gave about twice the size that a powder's susceptibility suggests, and the other sign.", "The anisotropy is for 0 K, and includes the dipolar energy. We haven't tested the orbital moments against measurements.", "An element's sites are numbered as they come in the structure.", "The remaining notes are on the crystal's structure and ground state.", "r²SCAN+U can choose the wrong magnetic order, or give one to a crystal that really has none."], "caution": "Some of these results are doubtful; see the notes after them.", "values": {"anisotropy_constant_MJ_per_m3": 0.016, "anisotropy_energy_meV_per_magnetic_atom": 0.011, "easy_axis": "a", "hard_axis": "b", "direction_is_clear_of_the_known_error": false, "orbital_moments_μB": {"spins along a": {"Mn": -0.013, "Ru": -0.006, "O1": -0.003, "O2": 0.007, "O3": 0.002}, "spins along c": {"Mn": -0.013, "Ru": -0.006, "O1": -0.003, "O2": 0.007, "O3": 0.002}}}, "structure": {"cell": {"a": 5.75, "b": 13.087, "c": 5.748}, "sites": [["Ba", "4i", 0, 0.3557, 0], ["Ba", "4j", 0, 0.1425, 0.5], ["Mn", "2a", 0, 0, 0], ["Ru", "2c", 0.5, 0, 0.5], ["O", "4i", 0, 0.1476, 0], ["O", "4j", 0, 0.3477, 0.5], ["O", "8o", 0.2593, 0, 0.2587]], "relaxed_in": "r²SCAN+U (U = 1.7 eV on Mn)", "starting_structure": "a guess, made by putting other elements into another crystal's structure, and relaxing or resizing it with learned potentials"}, "ground_state": {"method": "r²SCAN+U", "program": "dft", "energy_above_hull_meV_per_atom": 0, "magnetic_order": "antiferromagnetic", "kind_of_order_is_decided_in_this_method": false}, "notes_on_the_results": {"notes": ["These values may be far off, even in sign, since it is an insulator whose Mn has 4 of one spin's d orbitals, and none of the other's, over 80% full.", "Spin–orbit coupling is added to the collinear state by second variation. In r²SCAN the spin moments within atomic spheres are Mn ±3.25, Ru ±1.47, O2 ±0.11, O3 ±0.11 μB. This calculation leaves out the U, so its moments and gap differ from the ground state's. The magnetic atoms are taken to be those of Mn and Ru. Without spin–orbit coupling, and on a rough k-mesh, the gap is about 0.4 eV.", "The easiest direction comes out as a. Spins along c cost 0.0107 meV per magnetic atom more, and along b, the hardest, 0.2967. The barrier between the first two is K = 0.016 MJ/m³. K is less than semilocal functionals usually miss by in an insulator, so which direction is easier isn't settled.", "In meV per magnetic atom, the energy along c less that along a is made of +0.0115 from spin–orbit coupling in second variation and −0.0008 from the dipolar fields between the atoms (without a sample's shape). Half the change in each element's spin–orbit energy is Ba +0.0066, Mn −0.0009, Ru +0.0053, O +0.0000. That splits what two elements cause together equally between them, and would add up to the first part if second order were exact.", "Orbital moments are means over a site's atoms, projected on orthogonalised (Löwdin) atomic orbitals, in second variation, and positive where parallel to the atom's spin.", "The dipolar part is summed over the spin density of the run without spin–orbit coupling. It leaves out each atom's field on itself, taking an atom to be all the points that lie nearest to it. With touching spheres as the atoms, it would be −0.0009 meV per magnetic atom, in place of −0.0008.", "In its projected form, r²SCAN sees the spin density only along the direction that is being tested, so a tilt of the spins away from that direction has no exchange field.", "The finest k-mesh has 288 points, with a smearing of 0.05 eV. The directions are compared by their free energies at that smearing. The PAW data and the cutoff, of 594 eV, are the defaults of the DFT code.", "The remaining notes are on the crystal's structure and ground state.", "The magnetic order is undecided, since the lowest states are too close to rank with confidence.", "The crystal has moments on Ru, which has no U, and in our tests on such compounds the gap in r²SCAN+U was typically a third of HSE06's.", "The ground state leaves out spin–orbit coupling, which is strong on Ru, and can change or remove the moments, and with them the order and any gap."]}, "run_times": {"this_property": ["r²SCAN single point (28 atoms, 36 k-points, spin-polarised): 18 s on 8 vCPUs (Intel Xeon).", "NumPy and SciPy, dipolar sum over the spin density: 13 s on 8 vCPUs (Intel Xeon).", "r²SCAN single point with force-theorem magnetic anisotropy, continued from the converged state, 2 runs (28 atoms, 36 k-points, spin-polarised): 88 s and 3.5 min (288-point k-mesh for the non-self-consistent bands) on 8 vCPUs (Intel Xeon).", "Together these used 44 vCPU-minutes."]}}